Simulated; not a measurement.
{"property": "hyperfine couplings of a paramagnetic defect, as ESR and ENDOR would see them", "host": "α-Al₂O₃", "formula": "Al2O3", "defect": "Na on a site of Al", "symbol": "Na_Al", "charge": 1, "spin_S": "3/2", "method": "Every coupling is calculated by DFT, and not measured, in the plane-wave PAW program VASP 6.6.1 (a patched build), with the tensors as in Szász, Hornos, Marsman and Gali (Phys. Rev. B 88, 075202). Each is under its method's name: the screened hybrid HSE06; DD-PBE0, an unscreened hybrid with a share of 1/ε∞ = 0.322 of exact exchange (with ε∞ from r²SCAN in our DFT code); the meta-GGA r²SCAN; or the GGA PBEsol. With less exact exchange a trapped carrier tends to spread further. The cell has 190 sites, on r²SCAN's lattice from our DFT code, with the Γ point alone, a cutoff of 400 eV and the PAW files Al_GW, Na_pv and O. The starting structure and the spin came from an earlier search over sites, shapes and spins, in r²SCAN and HSE06 in our DFT code. HSE06 relaxed it at that spin, aiming at forces under 0.05 eV/Å. Each method was then made self-consistent at that one structure and spin, from HSE06's orbitals. The contact term includes VASP's perturbative term for the core's polarisation at O, which VASP finds with a GGA's potential in every method. It leaves out the frozen core's polarisation at Al and Na. No zero-field splitting is given, since this method can't give one for spins on heavier atoms or on separate anions. The calculation is scalar-relativistic, with no spin–orbit coupling, and so has no g shift and no orbital term. It has no vibrations either. Nuclear spins, moments and abundances are from EasySpin's table, after Stone (IAEA INDC(NDS)-0658 and 0650).", "lab_check": "For nuclei other than transition-metal guests' own, the method passed its check against 73 measured couplings of 45 centres: HSE06's median error in a coupling's size was 7%, with 65 within 30%. DD-PBE0's was 7%, r²SCAN's 10% and PBEsol's 19%. HSE06's median error in 16 measured quadrupole couplings' sizes was 8%, and 58 of 71 centres had the point group of their source's model. Signs weren't checked, and many of the measured values were read from abstracts or from others' tables. Another 8 measured centres have no finished calculation.", "known_error": "In tests in HSE06 on a few centres, the largest coupling of the atom with the most spin changed by up to 7% in a cell twice as large (5 centres, in SiC, AlN, Si₃N₄ and HfO₂), by up to 3% with a higher cutoff and finer grids (9 centres), and by under 1% when relaxed further (10). In the first two of those tests, weaker couplings changed by up to 11% and 6%. All of those were at the Γ point. For five more centres in smaller cells of InGaZnO₄, In₂O₃ and ZnO, three of them at a mean-value point, the higher cutoff and finer grids changed none by over 4%. In narrower gaps the spin reaches further, and the errors are larger: for Se⁺ in Si, in PBEsol, 512 sites on a mesh changed the nearest Si's coupling by about 20%, and a weaker one by over a factor of two. Each PAW file was tested on a few small radicals or free ions, against all-electron X2C in PySCF in the same functional, with the coupling's operator by our own code. Each isotope below has VASP's error in a for the worst test with s-like spin, and for the worst with pure p or d spin, whose a comes from polarisation alone, where there was such a test. Those errors are percentages of the all-electron HSE06 value, and a positive one lies on the side away from zero. With p or d spin, much of r²SCAN's and PBEsol's difference from HSE06 in a is this error in the core's treatment, so b and the atoms' spins compare the functionals more fairly. The field gradients weren't tested in that way. Quadrupole couplings of B, Zn, Ga, Ge and In may be somewhat off. Searching 47 defects again, with three times the random moves, found a state that was over 0.1 eV lower at 5 of their 154 stable charges (3%), all in oxides.", "definitions": "Couplings are for H = S·A·I, with the state's whole spin S, and include the sign of the isotope's magnetic moment. The isotropic part a is the contact term. The axial part b is half of the dipolar principal value of largest size, so an axial tensor has a + 2b along its axis and a − b across it. At g = 2, 28.0 MHz splits a line by 1 mT. Vzz is the electric field gradient's principal value of largest size, and η is |Vxx − Vyy|/|Vzz|. In the methods other than HSE06, b and Vzz are from the principal values whose axes lie nearest to HSE06's. An atom's spin is the net spin, in electrons, of all the space that is nearer to it than to any other atom, so a vacancy's is shared among its neighbours. The parts by angular momentum are those within its PAW sphere, which misses much of a diffuse orbital and can take in some of a neighbour's. Places are in Å from the defect's middle. They and the axes are in the Cartesian frame of the primitive cell below. A small v is a vacancy.", "notes": ["Another state, with Sz = 1/2, was relaxed too, and in HSE06 lies 0.00 eV above this one, which is too close to tell which is the ground state. That one has opposed spins, and so is a mixture of spin states, whose own energies usually lie further apart.", "The quadrupole coupling of Al may be somewhat too small, through its PAW file."], "structure_in_HSE06": {"in_words": "One Na lies on a 6-fold site of Al, with 6 O at 2.12 to 2.23 Å.", "atoms_as_element_x_y_z_spin": ["Na 0.00 0.00 0.00 0.04", "O 0.87 1.81 0.68 0.62", "O 1.14 -1.65 0.68 0.62", "O -2.00 -0.16 0.68 0.62", "O -0.77 -1.32 -1.62 0.01", "O 1.53 -0.01 -1.62 0.01", "O -0.76 1.33 -1.62 0.01", "O 0.76 3.98 0.61 0.30", "O -3.82 -1.34 0.60 0.30", "O 3.07 -2.64 0.60 0.30"]}, "spin_on_all_atoms_by_element": {"HSE06": {"Al": -0.04, "Na": 0.04, "O": 3.0}, "DD-PBE0": {"Al": -0.05, "Na": 0.04, "O": 3.0}, "r²SCAN": {"Al": -0.04, "Na": 0.04, "O": 3.0}, "PBEsol": {"Al": -0.01, "Na": 0.03, "O": 2.98}}, "isotopes": {"²³Na": {"I": "3/2", "γ/2π_MHz/T": 11.269, "Q_barn": 0.104, "natural_abundance_percent": 100.0, "tests_on_radicals": {"with s-like spin": {"all_electron_a_in_HSE06_MHz": 877, "VASP's_error_percent": {"HSE06": -3, "r²SCAN": -13, "PBEsol": -3}}}}, "¹⁷O": {"I": "5/2", "γ/2π_MHz/T": -5.774, "Q_barn": -0.0256, "natural_abundance_percent": 0.038, "tests_on_radicals": {"with s-like spin": {"all_electron_a_in_HSE06_MHz": -275, "VASP's_error_percent": {"HSE06": 3, "r²SCAN": 15, "PBEsol": 6}}, "with pure p spin": {"all_electron_a_in_HSE06_MHz": -58.8, "VASP's_error_percent": {"HSE06": 5, "r²SCAN": 69, "PBEsol": 19}}, "VASP's_error_in_b_in_HSE06_percent": 2}}, "²⁷Al": {"I": "5/2", "γ/2π_MHz/T": 11.103, "Q_barn": 0.1466, "natural_abundance_percent": 100.0, "tests_on_radicals": {"with s-like spin": {"all_electron_a_in_HSE06_MHz": 640, "VASP's_error_percent": {"HSE06": -1, "r²SCAN": -5, "PBEsol": 0}}, "with pure p spin": {"all_electron_a_in_HSE06_MHz": -118, "VASP's_error_percent": {"HSE06": 4, "r²SCAN": 11, "PBEsol": -4}}, "VASP's_error_in_b_in_HSE06_percent": 0}}}, "about_the_shells": "No symmetry was imposed on the runs. The approximate point group has those of the crystal's operations that keep the nearby atoms within 0.07 Å (0.2 Å in a flexible network, if its bonds match), and the main spins and their couplings within 15%, in HSE06 or on a mesh if one was run. Spins and tensors are averaged over it, since the supercell and its k-point often have less symmetry than the defect. Where they split like nuclei by more than that, the group found is too low. A shell is the nuclei of one element that lie about as far from the defect's middle and whose principal values match within about 5% of the largest, by symmetry or by chance. Its values are their mean, and its place, neighbours and axis are those of one of them. Only the defect's own atoms, those with the most spin and the most strongly coupled are given, and none that lies nearly as close to the defect's image in the next cell. The values are for one frozen structure, whose spin can be gathered on fewer atoms than ESR finds. A real centre that hops or tunnels between like distortions shows their average, and one on another of the host's sites may differ.", "approximate_point_group": "C3", "shells": [{"nucleus": "²³Na", "count": 1, "role": "the defect's own", "place_Å": "0.00 0.00 0.00", "from_the_nearest_atom_with_the_most_spin_Å": 2.12, "neighbours": "6 O at 2.12 to 2.23 Å", "spin_on_each_atom": {"HSE06": 0.041, "DD-PBE0": 0.043, "r²SCAN": 0.035, "PBEsol": 0.034}, "spin_in_its_sphere_in_HSE06": {"s": 0.005, "p": 0.014}, "isotropic_a_MHz": {"HSE06": 11.5, "DD-PBE0": 13.8, "r²SCAN": 2.92, "PBEsol": 0.69}, "axial_b_MHz": {"HSE06": -0.99, "DD-PBE0": -1.12, "r²SCAN": -0.54, "PBEsol": -0.18}, "principal_values_in_HSE06_MHz": [12.5, 12.5, 9.53], "axis_of_b_in_HSE06": "0.00 0.00 1.00", "quadrupole_coupling_eQVzz/h_MHz": {"HSE06": 1.3, "DD-PBE0": 1.1, "r²SCAN": 1.89, "PBEsol": 2.33}, "η_in_HSE06": 0.0}, {"nucleus": "¹⁷O", "count": 3, "role": "the one with the most spin in HSE06", "place_Å": "1.14 -1.65 0.68", "neighbours": "3 Al at 1.86 to 1.96 Å and 1 Na at 2.12 Å", "spin_on_each_atom": {"HSE06": 0.618, "DD-PBE0": 0.648, "r²SCAN": 0.557, "PBEsol": 0.478}, "spin_in_its_sphere_in_HSE06": {"s": 0.011, "p": 0.524}, "isotropic_a_MHz": {"HSE06": -16.7, "DD-PBE0": -18.6, "r²SCAN": -26.1, "PBEsol": -9.08}, "core's_part_of_a_in_HSE06_MHz": 28.1, "axial_b_MHz": {"HSE06": -33.6, "DD-PBE0": -35.2, "r²SCAN": -30.4, "PBEsol": -25.4}, "principal_values_in_HSE06_MHz": [-83.8, 16.9, 16.8], "axis_of_b_in_HSE06": "-0.71 0.71 0.03", "quadrupole_coupling_eQVzz/h_MHz": {"HSE06": -10.4, "DD-PBE0": -11.1, "r²SCAN": -8.93, "PBEsol": -6.94}, "η_in_HSE06": 0.22}, {"nucleus": "¹⁷O", "count": 3, "place_Å": "3.07 -2.64 0.61", "from_the_nearest_atom_with_the_most_spin_Å": 2.17, "neighbours": "4 Al at 1.87 to 2.03 Å", "spin_on_each_atom": {"HSE06": 0.302, "DD-PBE0": 0.293, "r²SCAN": 0.288, "PBEsol": 0.271}, "spin_in_its_sphere_in_HSE06": {"s": 0.009, "p": 0.262}, "isotropic_a_MHz": {"HSE06": -17.7, "DD-PBE0": -19.4, "r²SCAN": -20.6, "PBEsol": -11.3}, "core's_part_of_a_in_HSE06_MHz": 14.1, "axial_b_MHz": {"HSE06": -16.9, "DD-PBE0": -16.6, "r²SCAN": -16.1, "PBEsol": -14.6}, "principal_values_in_HSE06_MHz": [-51.6, -0.76, -0.68], "axis_of_b_in_HSE06": "0.89 -0.41 -0.20", "quadrupole_coupling_eQVzz/h_MHz": {"HSE06": -5.47, "DD-PBE0": -5.34, "r²SCAN": -5.02, "PBEsol": -4.45}, "η_in_HSE06": 0.68}, {"nucleus": "²⁷Al", "count": 3, "place_Å": "-2.39 -1.41 2.03", "from_the_nearest_atom_with_the_most_spin_Å": 1.88, "neighbours": "6 O at 1.81 to 2.03 Å", "spin_on_each_atom": {"HSE06": -0.007, "DD-PBE0": -0.009, "r²SCAN": -0.006, "PBEsol": -0.003}, "spin_in_its_sphere_in_HSE06": {"s": -0.003, "p": -0.004, "d": -0.001}, "isotropic_a_MHz": {"HSE06": -9.23, "DD-PBE0": -9.95, "r²SCAN": -7.54, "PBEsol": -6.22}, "axial_b_MHz": {"HSE06": 0.36, "DD-PBE0": 0.4, "r²SCAN": 0.27, "PBEsol": 0.2}, "principal_values_in_HSE06_MHz": [-9.66, -9.51, -8.51], "axis_of_b_in_HSE06": "0.66 0.61 -0.44", "quadrupole_coupling_eQVzz/h_MHz": {"HSE06": -5.1, "DD-PBE0": -4.97, "r²SCAN": -5.21, "PBEsol": -5.57}, "η_in_HSE06": 0.78}, {"nucleus": "²⁷Al", "count": 3, "place_Å": "-0.02 -2.85 1.52", "from_the_nearest_atom_with_the_most_spin_Å": 1.86, "neighbours": "6 O at 1.83 to 2.00 Å", "spin_on_each_atom": {"HSE06": -0.004, "DD-PBE0": -0.004, "r²SCAN": -0.004, "PBEsol": -0.003}, "spin_in_its_sphere_in_HSE06": {"s": -0.002, "p": -0.004}, "isotropic_a_MHz": {"HSE06": -5.52, "DD-PBE0": -5.71, "r²SCAN": -5.54, "PBEsol": -4.71}, "axial_b_MHz": {"HSE06": 0.32, "DD-PBE0": 0.33, "r²SCAN": 0.26, "PBEsol": 0.24}, "principal_values_in_HSE06_MHz": [-6.04, -5.64, -4.88], "axis_of_b_in_HSE06": "0.63 0.66 -0.41", "quadrupole_coupling_eQVzz/h_MHz": {"HSE06": -2.15, "DD-PBE0": -2.2, "r²SCAN": -2.01, "PBEsol": -2.13}, "η_in_HSE06": 0.98}, {"nucleus": "²⁷Al", "count": 3, "place_Å": "-0.04 2.74 -0.79", "from_the_nearest_atom_with_the_most_spin_Å": 1.96, "neighbours": "6 O at 1.78 to 2.03 Å", "spin_on_each_atom": {"HSE06": -0.007, "DD-PBE0": -0.007, "r²SCAN": -0.006, "PBEsol": -0.004}, "spin_in_its_sphere_in_HSE06": {"s": -0.002, "p": -0.003, "d": -0.001}, "isotropic_a_MHz": {"HSE06": -5.31, "DD-PBE0": -5.63, "r²SCAN": -4.89, "PBEsol": -4.74}, "axial_b_MHz": {"HSE06": 0.31, "DD-PBE0": 0.34, "r²SCAN": 0.25, "PBEsol": 0.22}, "principal_values_in_HSE06_MHz": [-5.79, -5.47, -4.69], "axis_of_b_in_HSE06": "0.26 -0.68 0.69", "quadrupole_coupling_eQVzz/h_MHz": {"HSE06": 4.94, "DD-PBE0": 5.03, "r²SCAN": 4.67, "PBEsol": 4.62}, "η_in_HSE06": 0.79}, {"nucleus": "¹⁷O", "count": 3, "place_Å": "-0.93 1.34 2.74", "from_the_nearest_atom_with_the_most_spin_Å": 2.77, "neighbours": "4 Al at 1.84 to 2.04 Å", "spin_on_each_atom": {"HSE06": 0.021, "DD-PBE0": 0.018, "r²SCAN": 0.028, "PBEsol": 0.032}, "spin_in_its_sphere_in_HSE06": {"s": 0.001, "p": 0.019}, "isotropic_a_MHz": {"HSE06": -1.09, "DD-PBE0": -1.15, "r²SCAN": -1.51, "PBEsol": -0.78}, "core's_part_of_a_in_HSE06_MHz": 1.07, "axial_b_MHz": {"HSE06": -1.2, "DD-PBE0": -1.09, "r²SCAN": -1.52, "PBEsol": -1.58}, "principal_values_in_HSE06_MHz": [-3.5, 0.38, -0.16], "axis_of_b_in_HSE06": "0.11 0.53 0.84", "quadrupole_coupling_eQVzz/h_MHz": {"HSE06": 1.6, "DD-PBE0": 1.62, "r²SCAN": 1.41, "PBEsol": 1.43}, "η_in_HSE06": 0.53}, {"nucleus": "²⁷Al", "count": 3, "place_Å": "2.42 4.11 -0.24", "from_the_nearest_atom_with_the_most_spin_Å": 2.92, "neighbours": "6 O at 1.85 to 1.97 Å", "spin_on_each_atom": {"HSE06": -0.003, "DD-PBE0": -0.003, "r²SCAN": -0.003, "PBEsol": -0.002}, "spin_in_its_sphere_in_HSE06": {"s": -0.001, "p": -0.002}, "isotropic_a_MHz": {"HSE06": -2.41, "DD-PBE0": -2.38, "r²SCAN": -2.55, "PBEsol": -2.35}, "axial_b_MHz": {"HSE06": 0.27, "DD-PBE0": 0.27, "r²SCAN": 0.24, "PBEsol": 0.22}, "principal_values_in_HSE06_MHz": [-2.79, -2.55, -1.87], "axis_of_b_in_HSE06": "0.67 0.65 -0.36", "quadrupole_coupling_eQVzz/h_MHz": {"HSE06": 1.2, "DD-PBE0": 1.22, "r²SCAN": 1.14, "PBEsol": 1.16}, "η_in_HSE06": 0.26}], "agreement_between_methods": {"about": "Each is against HSE06. The overlap is 1 − Σ|s − s′|/Σ(|s| + |s′|) over all atoms, and is 1 where their spins are the same. The counts and the mean are over the shells above that have a principal value of 5 MHz or more in HSE06, and the mean is of the changes' sizes, in the principal value whose axis lies nearest to that of HSE06's largest.", "DD-PBE0": {"overlap_of_the_atoms'_spins": 0.97, "shells_with_the_same_sign_of_a": "6 of 6", "same_strongest_shell": true, "mean_change_in_the_largest_principal_value_percent": 7}, "r²SCAN": {"overlap_of_the_atoms'_spins": 0.92, "shells_with_the_same_sign_of_a": "6 of 6", "same_strongest_shell": true, "mean_change_in_the_largest_principal_value_percent": 18}, "PBEsol": {"overlap_of_the_atoms'_spins": 0.83, "shells_with_the_same_sign_of_a": "6 of 6", "same_strongest_shell": true, "mean_change_in_the_largest_principal_value_percent": 33}}, "host_crystal": {"space_group": "R-3c", "primitive_cell_Å": ["-4.7596 0.0000 0.0000", "2.3798 -4.1219 0.0000", "-2.3798 1.3740 4.3321"], "supercell_matrix": [[-2, -3, -1], [0, 2, -1], [3, 0, -1]], "nearest_image_Å": 12.7}, "run_times": ["a rough start in PBEsol or PBEsol+U, an HSE06 relaxation, and the couplings in HSE06 and then in the three other methods, in VASP (190 atoms): 3,980 s on 16 vCPUs (AMD EPYC).", "a rough start in PBEsol or PBEsol+U and an HSE06 relaxation of the other state, in VASP (190 atoms): 1,759 s on 16 vCPUs (Intel Xeon)."]}